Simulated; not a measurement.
{"formula": "Y2NiMnO6", "space_group": "P2_1/c", "property": "band gap and magnetic moments under pressure", "method": {"name": "r²SCAN+U (U = 2.4 eV on Ni and 1.7 eV on Mn), from cells of slightly less and more volume with the shape and atoms relaxed, at 0 K", "program": "dft", "known_error": "In our tests of r²SCAN on nine mostly stiff crystals without moments, the gap's dE/d ln V was on average 1.0 eV from the measured one and its dE/dP 7 meV per GPa, though a soft crystal's error per GPa can be many times that, and those tests say nothing of a magnet's slopes."}, "notes": ["The remaining notes are on the crystal's structure and ground state.", "In our tests on oxides, the gap in r²SCAN with a U missed measured ones by 0.5 eV on average, and was about as often too wide as too narrow.", "r²SCAN+U can choose the wrong magnetic order, or give one to a crystal that really has none."], "caution": "Some of these results are doubtful; see the notes after them.", "values": {"gap_slope_with_pressure_meV_per_GPa": 8.0, "gap_slope_with_log_volume_eV": -1.56, "least_direct_gap_slope_with_log_volume_eV": null, "log_moment_slope_with_log_volume": 0.23, "hydrostatic_bulk_modulus_GPa": 194}, "structure": {"cell": {"a": 5.225, "b": 5.543, "c": 9.104, "beta": 124.6}, "sites": [["Y", "4e", 0.2303, 0.0707, 0.7489], ["Ni", "2a", 0, 0, 0], ["Mn", "2d", 0.5, 0, 0.5], ["O", "4e", 0.1515, 0.1874, 0.4488], ["O", "4e", 0.2613, 0.7084, 0.444], ["O", "4e", 0.3637, 0.035, 0.2582]], "relaxed_in": "r²SCAN+U (U = 2.4 eV on Ni and 1.7 eV on Mn)", "starting_structure": "a calculated one from the Materials Project"}, "ground_state": {"method": "r²SCAN+U", "program": "dft", "energy_above_hull_meV_per_atom": 0, "band_gap_eV": 2.1, "magnetic_order": "ferromagnetic"}, "notes_on_the_results": {"notes": ["With 2% less and more volume (steps of 0.02 in ln V), and the shape and atoms relaxed, in the same magnetic order, the pressure changes by +4.05 and −3.70 GPa, which is a bulk modulus of 194 GPa. Each 1% of volume changes a by 0.35%, b by 0.31% and c by 0.35%, and the angles too.", "The r²SCAN+U gap changes by +29 meV when squeezed and by −33 meV when stretched, so dE/d ln V is −1.56 eV and dE/dP is 8.0 meV per GPa.", "The least direct gap changes by +54 meV when squeezed and by −64 meV when stretched. Those make no single slope. The squeezed side alone gives a dE/d ln V of −2.68 eV and the stretched side −3.19, and neither counts as a result.", "The integral of the spin density's size, which is 0.54 μB per atom, changes by −0.44% when squeezed and by +0.48% when stretched, so d ln m/d ln V is 0.23. The net moment doesn't change."]}, "run_times": {"this_property": ["r²SCAN+U relaxation in a fixed cell, 9 runs (20 atoms, 200 k-points, spin-polarised): from 18 s (1 step) to 48 s (4 steps) on 16 vCPUs (AMD EPYC), summing to 4.9 min.", "r²SCAN+U single point with band energies, 3 runs (20 atoms, 200 k-points, spin-polarised): from 20 s (bands at 70 k-points) to 26 s (bands at 56 k-points) on 16 vCPUs (AMD EPYC), summing to 68 s.", "Together these used 97 vCPU-minutes."]}}